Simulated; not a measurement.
{"formula": "PbZn(SO4)2", "space_group": "R-3", "property": "effective masses", "method": {"name": "r²SCAN without spin–orbit coupling or phonons, as the bare bands' conductivity masses, averaged over each edge's carriers at 300 K", "program": "The DFT code and BoltzTraP2 26.3.1"}, "notes": ["A carrier's mass is the harmonic mean over directions.", "The distance to the next band is the least at one k-point, among the states within 0.1 eV of the edge.", "Spin–orbit coupling on its heavy atoms can change the masses markedly.", "Coordinates of k are in the reciprocal axes of the conventional cell.", "The remaining notes are on the crystal's structure and ground state.", "The gap in r²SCAN is typically 20 to 30% too narrow, by our tests.", "With spin–orbit coupling a gap in r²SCAN is usually too narrow, so it needn't be nearer the real one than the gap without."], "caution": "Some of these results are doubtful; see the notes after them.", "values": {"electron_mass_mₑ": 0.97, "electron_masses_by_direction_mₑ": {"in the ab plane": 0.86, "along c": 1.3}, "electron_density_of_states_mass_mₑ": 0.95, "effective_density_of_conduction_states_at_300_K_per_cm3": 2.3e+19, "conduction_bottom_at": "zone-boundary point k = (0, 0, 1.5)", "distance_to_the_next_conduction_band_eV": 1.15, "hole_mass_mₑ": 5.6, "hole_masses_by_direction_mₑ": {"in the ab plane": 4.3, "along c": 14}, "hole_density_of_states_mass_mₑ": 13, "effective_density_of_valence_states_at_300_K_per_cm3": 1.2e+21, "valence_top_at": "zone-boundary point k = (0, 0.5, 1)", "distance_to_the_next_valence_band_eV": 0.0}, "structure": {"cell": {"a": 4.81, "c": 21.465}, "sites": [["Pb", "3a", 0, 0, 0], ["Zn", "3b", 0, 0, 0.5], ["S", "6c", 0, 0, 0.2459], ["O", "6c", 0, 0, 0.3153], ["O", "18f", 0.0098, 0.2978, 0.225]], "relaxed_in": "r²SCAN", "starting_structure": "a calculated one from the Alexandria database"}, "ground_state": {"method": "r²SCAN", "program": "dft", "energy_above_hull_meV_per_atom": 15, "magnetic_order": "none"}, "notes_on_the_results": {"on_the_method": {"known_error": "We have no test on bands as narrow as its holes', whose masses depend strongly on the functional, and whose real carriers often hop as small polarons."}}, "run_times": {"this_property": ["r²SCAN single point with band energies (12 atoms, 81 k-points, bands at 68 k-points): 15 s on 4 vCPUs (Intel Xeon).", "r²SCAN single point with band energies, 4 runs (12 atoms, 81 k-points): from 12 s (bands at 320 k-points) to 17 s (bands at 300 k-points) on 16 vCPUs (Intel Xeon), summing to 61 s.", "BoltzTraP2, band interpolation and Boltzmann transport (12 atoms, 5 bands, 589 irreducible k-points): 8 s on 4 vCPUs (Intel Xeon).", "Together these used 18 vCPU-minutes."]}}